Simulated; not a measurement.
{"formula": "Ba3Sc4O9", "space_group": "R-3m", "property": "electric field gradients and quadrupole couplings", "method": {"name": "r²SCAN", "program": "dft", "known_error": "In our tests on 74 crystals, 83 quadrupole couplings of various elements lay typically 10% from the measured ones, and within 25% four times in five, though small ones can be far off."}, "notes": ["The gradients are for atoms at rest. Vzz is the tensor's principal value of largest size. A coupling is the size of eQVzz/h, for the isotope's tabulated quadrupole moment Q (Stone, IAEA, INDC(NDS)-0833, 2021). A site's number counts its element's sites in the structure's order.", "The remaining notes are on the crystal's structure and ground state.", "The gap in r²SCAN is typically 20 to 30% too narrow, by our tests."], "structure": {"cell": {"a": 5.789, "c": 23.818}, "sites": [["Ba", "3a", 0, 0, 0], ["Ba", "6c", 0, 0, 0.4211], ["Sc", "6c", 0, 0, 0.1578], ["Sc", "6c", 0, 0, 0.2821], ["O", "9e", 0.5, 0, 0], ["O", "18h", 0.1614, 0.8386, 0.7769]], "relaxed_in": "r²SCAN", "starting_structure": "a calculated one, made by putting other elements into a structure from the Materials Project or the Crystallography Open Database and relaxing it with the learned potential PET-OMat"}, "values": {"sites": {"Ba1": {"Vzz_1e21_V_per_m2": 10.8, "asymmetry": 0.0, "isotope": "137Ba", "quadrupole_coupling_size_MHz": 61.9, "highest_NQR_line_MHz": 30.9}, "Ba2": {"Vzz_1e21_V_per_m2": 15.5, "asymmetry": 0.0, "isotope": "137Ba", "quadrupole_coupling_size_MHz": 88.5, "highest_NQR_line_MHz": 44.2}, "Sc1": {"Vzz_1e21_V_per_m2": -3.02, "asymmetry": 0.0, "Vzz_axis": "along c", "isotope": "45Sc", "quadrupole_coupling_size_MHz": 16.1, "highest_NQR_line_MHz": 3.44}, "Sc2": {"Vzz_1e21_V_per_m2": -2.08, "asymmetry": 0.0, "Vzz_axis": "along c", "isotope": "45Sc", "quadrupole_coupling_size_MHz": 11.1, "highest_NQR_line_MHz": 2.37}, "O1": {"Vzz_1e21_V_per_m2": -1.23, "asymmetry": 0.17, "isotope": "17O", "quadrupole_coupling_size_MHz": 0.764, "highest_NQR_line_MHz": 0.228}, "O2": {"Vzz_1e21_V_per_m2": -1.03, "asymmetry": 0.34, "isotope": "17O", "quadrupole_coupling_size_MHz": 0.637, "highest_NQR_line_MHz": 0.187}}}, "ground_state": {"method": "r²SCAN", "program": "dft", "energy_above_hull_meV_per_atom": 0, "magnetic_order": "none"}, "run_times": {"this_property": ["r²SCAN single point with electric field gradients (16 atoms, 196 k-points): 27 s on 4 vCPUs (AMD EPYC)."]}}